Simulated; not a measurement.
{"formula": "AgCd2GaS4", "space_group": "Pmn2_1", "property": "an insulator's gap by GW with its levels iterated, and r²SCAN's screening held", "method": {"name": "evGW₀, starting from the crystal as relaxed in r²SCAN", "program": "VASP 6.6.1; our DFT code", "as_run": ["evGW₀, by VASP on top of our DFT code's G₀W₀, on the structure that r²SCAN relaxed in our DFT code, without spin–orbit coupling or phonons. The levels in G are iterated, while the orbitals and the screening stay r²SCAN's."], "by_quantity": ["band gap, least direct gap: evGW₀"], "in_general": "The quasiparticle levels are put back into the Green's function until they reproduce themselves, while the orbitals and the screening stay r²SCAN's. That suits s and p semiconductors, and fails where r²SCAN's bands are poor. Spin–orbit coupling and phonons are left out. On nine simple solids it missed measured gaps, with phonons' effect removed, by 0.1 eV on average and 0.4 at worst. Those tests extrapolated the basis, where this calculation takes our DFT code's correction for it, and their errors needn't hold where compact d or f levels form a band edge. Our DFT code calculates the first step and VASP the further cycles. Our own scripts extrapolate the first step in k-points, apply our DFT code's correction for the incomplete basis, add the cycles' change, and interpolate onto denser bands."}, "notes": ["evGW₀, by VASP on top of our DFT code's G₀W₀, on the structure that r²SCAN relaxed in our DFT code, without spin–orbit coupling or phonons. The levels in G are iterated, while the orbitals and the screening stay r²SCAN's."], "caution": "Some of these results are doubtful; see the notes after them.", "structure": {"cell": {"a": 8.178, "b": 6.926, "c": 6.631}, "sites": [["Ag", "2a", 0, 0.1596, 0], ["Cd", "4b", 0.2472, 0.3239, 0.496], ["Ga", "2a", 0, 0.8228, 0.4998], ["S", "2a", 0, 0.1338, 0.6146], ["S", "2a", 0, 0.8201, 0.1557], ["S", "4b", 0.2324, 0.6749, 0.6125]], "relaxed_in": "r²SCAN", "starting_structure": "a measured one from the Crystallography Open Database"}, "values": {"band_gap_by_evGW₀_in_eV": 2.76, "least_direct_gap_by_evGW₀_in_eV": 2.76}, "notes_on_the_results": {"notes": ["Band gap by evGW₀: 2.76 eV, direct, at Γ.", "Between the two edge states r²SCAN gives a gap of 1.59 eV, one step of GW from it gives 2.59 and evGW₀ gives 2.76.", "One step keeps only the share Z of the correction, 0.76 at the top and 0.80 at the bottom.", "Convergence: the first step is our DFT code's, extrapolated in its k-mesh, and with that program's own correction for its incomplete basis, which VASP's cycles lack. What the cycles add to it is VASP's, on 4 k-points with the screening cut off at 100 eV. The numerical error is about ±0.28 eV, its largest part from the first step. That error's share from the basis isn't measured for this crystal, but is taken as 40% of G₀W₀'s correction for it, and at least 0.25 eV, with more for the cycles.", "The compact d levels of Ag converge very slowly with the basis in GW, so where they form a band edge, the gap rests on our DFT code's correction for that basis, and may be off by a few tenths of an eV."], "on_the_method": {"caveats": ["The compact d levels of Ag converge very slowly with the basis in GW, so where they form a band edge, the gap rests on our DFT code's correction for that basis, and may be off by a few tenths of an eV.", "The numerical error is about ±0.28 eV, its largest part from the first step. That error's share from the basis isn't measured for this crystal, but is taken as 40% of G₀W₀'s correction for it, and at least 0.25 eV, with more for the cycles."], "uncertainty_of_the_calculation": {"band gap": "0.28 eV"}}}, "run_times": {"this_calculation": ["Our DFT code, G₀W₀@r²SCAN quasiparticle energies with their ground state (16 atoms, 8 k-points, 949 bands, 100 eV screening cutoff): 89 s on 4 vCPUs (Intel Xeon).", "Our DFT code, G₀W₀@r²SCAN quasiparticle energies with their ground state (16 atoms, 16 k-points, 949 bands, 100 eV screening cutoff): 2.5 min on 16 vCPUs (Intel Xeon).", "Our DFT code, G₀W₀@r²SCAN quasiparticle energies without the basis correction, with their ground state (16 atoms, 16 k-points, 949 bands, 100 eV screening cutoff): 2.1 min on 4 vCPUs (Intel Xeon).", "Our DFT code, G₀W₀@r²SCAN quasiparticle energies with the basis correction, with their ground state (16 atoms, 16 k-points, 569 bands, 101 eV screening cutoff): 1.8 min on 4 vCPUs (Intel Xeon).", "Our DFT code, r²SCAN single point with band energies (16 atoms, 36 k-points, bands at 2 k-points): 20 s on 4 vCPUs (Intel Xeon)."]}}